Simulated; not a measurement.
{"molecule": "CuMe", "what": "How methylcopper ionises, takes up an electron and breaks into ions, in the gas", "formula": "CH3Cu", "ligands": {"Me": "methyl"}, "about": "Each species is calculated as one molecule in vacuum, in its lowest form found. Molecules are chosen to fill series, and some have never been made.", "series": ["The ions of MMe, in the gas", "The ions of CuX, in the gas", "Ions by the loss of Me from MMe, in the gas", "Ions by the loss of X from CuX, in the gas"], "method": {"program": "PySCF 2.15.1, with density fitting. Our own code converges most of its orbitals, by direct minimisation, moves the atoms, and does some of its sums in a faster order.", "structures": "Relaxed in ωB97X-D3(BJ) and def2-TZVP (def2-SVP on C and H past 12 atoms), with core potentials beyond Kr, and with diffuse s and p functions for an anion. Differences of its forces gave the harmonic vibrations. Hirshfeld's charges and spins rest on spherical, spin-restricted Hartree–Fock atoms in their ground configurations, with fractional fillings.", "search": "A neutral's shapes, conformers and spins were searched with the learned potential OrbMol-v2, and then with DFT. Each ion was relaxed in its likely spins, first in def2-SVP, from the neutral's structure, from forms that the potential proposed and, with up to 8 atoms, from stretched and bent ones. It's the lowest form that any start reached, even if its bonds changed. Other isomers weren't searched for, and may lie lower.", "energies": "Differences of single points on those structures, with all electrons and scalar relativity (X2C), in x2c-TZVPPall with diffuse s, p and d functions (on H, x2c-TZVPall with a diffuse s). Each electronic state is the lowest found in ωB97X-D3(BJ), and the other methods start from it. Open shells are unrestricted, and so is a singlet where that was found to lower it. The main method is ωB97M-V, whose VV10 term is added after convergence, and B2GP-PLYP is a double hybrid. Each species has the spin that is lowest in ωB97M-V, unless all three other functionals put another lower. PBE0, and r²SCAN more so, tend to spread a hole or an extra electron too widely, which makes such ions too stable. An anion counts only if it holds its electron, in ωB97M-V and at its own structure, since the energy of one that doesn't depends on the basis.", "CCSD(T)": "On BHandHLYP's determinant of the same state, in x2c-QZVPPall with diffuse s to f functions (on H, x2c-TZVPPall with diffuse s and p). The empty orbitals are cut to the natural ones with fillings over about 10⁻⁴, and MP2 adds the rest. The valence is correlated, with the outer core of groups 1 to 12 and the filled d shell of groups 13 and 14. It isn't extrapolated to a complete basis.", "shared_terms": "Every method's value includes the same spin–orbit shift, from two-component X2C with Boettger's screening, in a split-valence basis, with 30% exact and 70% non-collinear Slater exchange, whose spin part is scaled where a transition metal's spin would otherwise change. In tests that scaling itself lowered a state by up to 0.14 eV (2% of an ionisation energy), and which states had it isn't recorded. The shift can also miss much of a degenerate level's lowering, which matters most in small radicals of heavy metals. Adiabatic values and thresholds are for 0 K, with the same unscaled zero-point energies. Vertical ones have none. An affinity is positive where the anion lies below the neutral.", "neutrals_whose_search_was_refined_in_PBE0-D3(BJ)_in_dft": ["CuMe", "CH3"]}, "checks_against_measurements": ["On 24 measured vertical ionisation energies of transition metals' compounds (d⁰ and d¹⁰ halides and oxides, metallocenes and two carbonyls), ωB97M-V is off by a mean of 0.22 eV (2.3%), which passes the limit of 5% that was set beforehand, as do its trends. It had no case like this one, so this counts as unchecked.", "On 23 measured adiabatic ionisation energies of transition metals' compounds (small oxides, carbonyls, Cp compounds and three monofluorides), ωB97M-V is off by a mean of 0.22 eV (2.9%), which passes the limit of 5% that was set beforehand, as do its trends. It had no case like this one, so this counts as unchecked.", "On 36 measured adiabatic electron affinities of transition metals' compounds (mostly oxides and carbonyls, with only two halides), ωB97M-V is off by a mean of 0.20 eV (9.8%), which passes the limit of 12% that was set beforehand, as do its trends. It had no case like this one, so this counts as unchecked.", "On 14 measured vertical detachment energies (two thirds of them of metal halides' closed-shell anions), ωB97M-V is off by a mean of 0.13 eV (2.7%), but that is too few to judge. It gave no value for 1 more. Its mean signed error is -2.0%, and its largest is 0.22 eV. Its differences between related molecules are 17% off, and 5 of the 5 that are clearly not zero have the right sign. The other methods' mean errors are PBE0-D3(BJ) 11.1% on 14, r²SCAN-D4 15.0% on 14, B2GP-PLYP-D3(BJ) 5.4% on 14, CCSD(T) 1.2% on 14.", "On 16 measured thresholds of dissociative ionisation (of halomethanes, three hydrides and three carbonyls), ωB97M-V is off by a mean of 0.25 eV (2.1%), which passes the limit of 3% that was set beforehand, as do its trends. It had no case like this one, so this counts as unchecked.", "Vertical affinities and the other thresholds have no check of their own."], "check_of_the_search": "120 of these molecules, of up to 25 atoms, were drawn at random and calculated again from other starts, with twice the search. Of 63 main-group ones, 59 kept their ionisation energies and adiabatic affinity within 0.05 eV (about 0.5% of an ionisation energy), and in 1 a value changed by over 0.2 eV or only one search found the ion. Of 57 with a transition metal, 54 kept their ionisation energies and adiabatic affinity within 0.05 eV (about 0.5% of an ionisation energy), and in none a value changed by over 0.2 eV or only one search found the ion.", "check_in_a_second_code": "Psi4 1.11 repeated ωB97M-V's single points for 56 small molecules drawn at random, from its own first guess and with no search for the electronic state. Of 99 adiabatic ionisation energies and affinities, 88 agree within 0.02 eV (about 0.2% of an ionisation energy, or 1% of an affinity), and 9 differ by over 0.1 eV. In 8 of those Psi4's total energies are the higher, as they would be if it stopped in a higher state. The median difference is 0.3 meV. ", "ionisation": {"vertical_ionisation_energy": {"eV": {"ωB97M-V": 8.71, "PBE0-D3(BJ)": 8.69, "r²SCAN-D4": 8.75, "B2GP-PLYP-D3(BJ)": 8.82, "CCSD(T)": 8.82}, "agreement": "They agree on its sign, and span 0.13 eV (1% of ωB97M-V's).", "of_which_eV": {"spin–orbit": 0.0}}, "adiabatic_ionisation_energy": {"eV": {"ωB97M-V": 8.58, "PBE0-D3(BJ)": 8.56, "r²SCAN-D4": 8.63, "B2GP-PLYP-D3(BJ)": 8.7, "CCSD(T)": 8.65}, "agreement": "They agree on its sign, and span 0.14 eV (2% of ωB97M-V's).", "of_which_eV": {"zero-point": -0.04, "spin–orbit": 0.0}}, "the_ion's_relaxation_from_the_neutral's_structure_in_ωB97M-V_eV": -0.09, "the_orbital_that_is_emptied_in_ωB97M-V": {"percent_on": {"C 2p": 40, "Cu 4s": 28, "Cu 3d": 28}, "rms_radius_Å": 1.5, "without_that_electron_it_is_a": "doublet"}}, "attachment": {"vertical_electron_affinity": {"eV": {"ωB97M-V": 0.27, "PBE0-D3(BJ)": 0.4, "r²SCAN-D4": 0.5, "B2GP-PLYP-D3(BJ)": 0.31, "CCSD(T)": 0.36}, "agreement": "They agree on its sign, and span 0.23 eV (85% of ωB97M-V's).", "of_which_eV": {"spin–orbit": 0.0}}, "adiabatic_electron_affinity": {"eV": {"ωB97M-V": 0.31, "PBE0-D3(BJ)": 0.44, "r²SCAN-D4": 0.52, "B2GP-PLYP-D3(BJ)": 0.34, "CCSD(T)": 0.39}, "agreement": "They agree on its sign, and span 0.21 eV (68% of ωB97M-V's).", "of_which_eV": {"zero-point": 0.04, "spin–orbit": 0.0}}, "anion's_vertical_detachment_energy": {"eV": {"ωB97M-V": 0.34, "PBE0-D3(BJ)": 0.46, "r²SCAN-D4": 0.57, "B2GP-PLYP-D3(BJ)": 0.38, "CCSD(T)": 0.43}, "agreement": "They agree on its sign, and span 0.23 eV (68% of ωB97M-V's).", "of_which_eV": {"spin–orbit": 0.0}}, "the_ion's_relaxation_from_the_neutral's_structure_in_ωB97M-V_eV": -0.01, "the_extra_electron's_orbital_in_the_relaxed_anion_in_ωB97M-V": {"percent_on": {"Cu 4s": 58, "C 2p": 13, "C 2s": 4, "Cu 3d": 4, "beyond the free atoms' filled and partly filled shells": 21}, "rms_radius_Å": 2.9, "without_that_electron_it_is_a": "singlet"}}, "breaking": {"a_threshold_is": "The least energy that an electron has to bring, for two parts at rest in their lowest forms. An ion can appear later than that, since no barrier or rate of breaking is calculated, and attachment happens only at the molecule's resonances, which aren't calculated either. A negative threshold means that the step gives out energy. To break a bond into neutrals or an ion pair, an electron usually has to excite the molecule first, which can take several eV more than the energy given. Only the breaks that are listed were calculated, and another, such as one within a ligand or the loss of H2 or HX, may need less.", "breaks": [{"parts": [{"species": "Cu", "name": "copper atom", "spins": {"Cu": "doublet", "Cu⁺": "singlet", "Cu⁻": "singlet"}, "in_ωB97M-V_eV": {"adiabatic ionisation energy": 7.7, "adiabatic electron affinity": 1.09}}, {"species": "CH3", "name": "methyl radical", "spins": {"CH3": "doublet", "CH3⁺": "singlet", "CH3⁻": "singlet"}, "in_ωB97M-V_eV": {"adiabatic ionisation energy": 9.74, "adiabatic electron affinity": 0.05}}], "thresholds": [{"bond dissociation energy at 0 K": "CuMe → Cu + CH3", "eV": {"ωB97M-V": 2.45, "PBE0-D3(BJ)": 2.3, "r²SCAN-D4": 2.42, "B2GP-PLYP-D3(BJ)": 2.38, "CCSD(T)": 2.49}, "agreement": "They agree on its sign, and span 0.19 eV (8% of ωB97M-V's).", "of_which_eV": {"zero-point": -0.14, "spin–orbit": 0.0}}, {"dissociative ionisation": "e⁻ + CuMe → Cu⁺ + CH3 + 2 e⁻", "eV": {"ωB97M-V": 10.14, "PBE0-D3(BJ)": 10.29, "r²SCAN-D4": 10.7, "B2GP-PLYP-D3(BJ)": 10.21, "CCSD(T)": 10.23}, "agreement": "They agree on its sign, and span 0.56 eV (6% of ωB97M-V's).", "of_which_eV": {"zero-point": -0.14, "spin–orbit": 0.0}, "dissociation_energy_of_CuMe⁺_into_these_in_ωB97M-V_eV": 1.56}, {"dissociative ionisation": "e⁻ + CuMe → Cu + CH3⁺ + 2 e⁻", "eV": {"ωB97M-V": 12.18, "PBE0-D3(BJ)": 12.29, "r²SCAN-D4": 12.58, "B2GP-PLYP-D3(BJ)": 12.16, "CCSD(T)": 12.3}, "agreement": "They agree on its sign, and span 0.42 eV (3% of ωB97M-V's).", "of_which_eV": {"zero-point": -0.09, "spin–orbit": 0.0}, "dissociation_energy_of_CuMe⁺_into_these_in_ωB97M-V_eV": 3.6}, {"dissociative attachment": "e⁻ + CuMe → Cu⁻ + CH3", "eV": {"ωB97M-V": 1.35, "PBE0-D3(BJ)": 1.21, "r²SCAN-D4": 1.18, "B2GP-PLYP-D3(BJ)": 1.32, "CCSD(T)": 1.25}, "agreement": "They agree on its sign, and span 0.17 eV (13% of ωB97M-V's).", "of_which_eV": {"zero-point": -0.14, "spin–orbit": 0.0}, "dissociation_energy_of_CuMe⁻_into_these_in_ωB97M-V_eV": 1.67}, {"dissociative attachment": "e⁻ + CuMe → Cu + CH3⁻", "eV": {"ωB97M-V": 2.39, "PBE0-D3(BJ)": 2.37, "r²SCAN-D4": 2.55, "B2GP-PLYP-D3(BJ)": 2.43, "CCSD(T)": 2.44}, "agreement": "They agree on its sign, and span 0.18 eV (8% of ωB97M-V's).", "of_which_eV": {"zero-point": -0.17, "spin–orbit": 0.0}, "dissociation_energy_of_CuMe⁻_into_these_in_ωB97M-V_eV": 2.71}, {"ion pair": "e⁻ + CuMe → Cu⁺ + CH3⁻ + e⁻", "eV": {"ωB97M-V": 10.09, "PBE0-D3(BJ)": 10.36, "r²SCAN-D4": 10.83, "B2GP-PLYP-D3(BJ)": 10.26, "CCSD(T)": 10.18}, "agreement": "They agree on its sign, and span 0.74 eV (7% of ωB97M-V's).", "of_which_eV": {"zero-point": -0.17, "spin–orbit": 0.0}}]}], "notes": ["In ωB97M-V the lowest dissociative ionisation here is e⁻ + CuMe → Cu⁺ + CH3 + 2 e⁻, at 10.14 eV. It's the lowest in the other methods too.", "In ωB97M-V the lowest dissociative attachment here is e⁻ + CuMe → Cu⁻ + CH3, at 1.35 eV. It's the lowest in the other methods too."]}, "structures": [{"species": "CuMe", "spin": "singlet", "in_ωB97X-D3(BJ)": {"parts": [{"part": "Cu", "count": 1, "Hirshfeld_charge_e": 0.28}, {"part": "Me", "count": 1, "distances_Å": {"Cu–C": 1.906}, "Hirshfeld_charge_e": -0.28}], "zero_point_energy_eV": 0.948, "harmonic_wavenumbers_cm⁻¹": "544 665 665 1159 1458 1458 3057 3147 3147", "atoms_Å": "Cu 0.000 0.000 0.000; C 0.773 -0.504 1.667; H 0.805 -1.593 1.741; H 1.788 -0.106 1.735; H 0.170 -0.103 2.486"}}, {"species": "CuMe⁺", "spin": "doublet", "⟨S²⟩_in_ωB97M-V": 0.76, "starts_relaxed": {"by the learned potential": 14, "by DFT": 3}, "in_ωB97X-D3(BJ)": {"parts": [{"part": "Cu", "count": 1, "Hirshfeld_charge_e": 0.81, "Hirshfeld_spin": 0.41}, {"part": "Me", "count": 1, "distances_Å": {"Cu–C": 1.998}, "Hirshfeld_charge_e": 0.18, "Hirshfeld_spin": 0.59}], "zero_point_energy_eV": 0.905, "harmonic_wavenumbers_cm⁻¹": "364 447 448 1049 1401 1402 3057 3212 3212", "atoms_Å": "Cu 0.000 0.000 0.000; C 0.799 -0.527 1.754; H 0.766 -1.614 1.674; H 1.782 -0.061 1.678; H 0.093 -0.066 2.446"}}, {"species": "CuMe⁻", "spin": "doublet", "⟨S²⟩_in_ωB97M-V": 0.76, "starts_relaxed": {"by the learned potential": 10, "by DFT": 3}, "in_ωB97X-D3(BJ)": {"parts": [{"part": "Cu", "count": 1, "Hirshfeld_charge_e": -0.48, "Hirshfeld_spin": 0.87}, {"part": "Me", "count": 1, "distances_Å": {"Cu–C": 1.968}, "Hirshfeld_charge_e": -0.51, "Hirshfeld_spin": 0.13}], "zero_point_energy_eV": 0.909, "harmonic_wavenumbers_cm⁻¹": "468 547 547 1099 1453 1453 2984 3059 3059", "atoms_Å": "Cu 0.000 0.000 0.000; C 0.771 -0.521 1.735; H 0.844 -1.615 1.821; H 1.781 -0.105 1.859; H 0.151 -0.158 2.567"}}], "run_times": ["ωB97X-D3(BJ) relaxations of a neutral species, with its vibrations, and its single points in four functionals and with spin–orbit coupling, and its ions at that structure, its Hartree–Fock orbitals and its dipole in small fields, in PySCF, 3 runs (1 to 5 atoms): 34 to 100 s each on 4 vCPUs (AMD EPYC).", "CCSD(T) in a quadruple-zeta basis, in PySCF, 3 runs (5 atoms): 86 to 195 s each on 8 vCPUs (AMD EPYC, Intel Xeon).", "search over the ions' shapes, conformers and spins, with the learned potential OrbMol-v2, 2 runs (4 to 5 atoms): 13 to 24 s each on 4 vCPUs (AMD EPYC).", "ωB97X-D3(BJ) relaxations of a cation, with its vibrations, and its single points in four functionals and with spin–orbit coupling, in PySCF, 3 runs (1 to 5 atoms): 14 to 96 s each on 4 vCPUs (AMD EPYC, Intel Xeon).", "ωB97X-D3(BJ) relaxations of an anion, with its vibrations, and its single points in four functionals and with spin–orbit coupling, in PySCF, 3 runs (1 to 5 atoms): 29 to 127 s each on 4 vCPUs (AMD EPYC).", "CCSD(T) in a quadruple-zeta basis, in PySCF, 6 runs (1 to 4 atoms): 9 to 32 s each on 4 vCPUs (AMD EPYC)."]}